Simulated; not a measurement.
{"formula": "PdPtAg4", "space_group": "Pmmm", "property": "plasma frequency and Fermi velocity", "method": {"name": "r²SCAN", "program": "The DFT code and BoltzTraP2 26.3.1", "known_error": "In our tests on 28 metals, its plasma frequencies missed the measured ones by 13% in the median and were mostly too high, most of all in the magnets Fe and FeSn, at 1.7 and 2.6 times the measured."}, "notes": ["BoltzTraP2 interpolated the bands from 351 irreducible k-points. The sums over the Fermi surface are at 300 K, without spin–orbit coupling. The plasma frequency is Drude's, unscreened. All electrons are taken to have one mean free path λ, which isn't calculated. Correlations that make electrons heavier are left out."], "values": {"plasma_frequency_eV": 6.27, "rms_fermi_velocity_1e5_m_per_s": 9.55, "resistivity_times_mean_free_path_1e-16_ohm_m2": 12.2, "lowest_plasma_frequency_eV": 5.31, "highest_plasma_frequency_eV": 7.13, "resistivity_times_mean_free_path_along_best_axis_1e-16_ohm_m2": 8.65, "resistivity_times_mean_free_path_along_worst_axis_1e-16_ohm_m2": 17.6}, "structure": {"cell": {"a": 2.833, "b": 4.079, "c": 8.529}, "sites": [["Pd", "1a", 0, 0, 0], ["Pt", "1h", 0.5, 0.5, 0.5], ["Ag", "2q", 0, 0, 0.3344], ["Ag", "2t", 0.5, 0.5, 0.1645]], "relaxed_in": "r²SCAN", "starting_structure": "a calculated one from the Alexandria database"}, "ground_state": {"method": "r²SCAN", "program": "dft", "energy_above_hull_meV_per_atom": 35, "magnetic_order": "none"}, "notes_on_the_results": {"notes": ["The plasma frequency is 7.13 eV along a, 6.26 along c and 5.31 along b, with a root mean square of 6.27. On their own k-mesh, these sums have 0.27 states per eV and atom at the Fermi level.", "The resistivity times λ is 8.65 × 10⁻¹⁶ Ω m² along a, 13.7 along c and 17.6 along b, with a harmonic mean of 12.2."]}, "run_times": {"this_property": ["r²SCAN single point with band energies, 2 runs (6 atoms, 420 k-points): 23 s (bands at 138 k-points) and 24 s (bands at 320 k-points) on 4 vCPUs (AMD EPYC).", "r²SCAN single point with band energies (6 atoms, 420 k-points, bands at 351 k-points): 11 s on 16 vCPUs (Intel Xeon).", "BoltzTraP2, band interpolation and Boltzmann transport, 2 runs (6 atoms, 8 bands): 13 s (138 irreducible k-points) and 14 s (351 irreducible k-points) on 4 vCPUs (AMD EPYC).", "Together these used 7.9 vCPU-minutes."]}}